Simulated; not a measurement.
{"formula": "La2MoO6", "space_group": "I-42m", "property": "Bader charges", "method": {"name": "r²SCAN, with Bader's analysis of the density", "program": "our DFT code", "known_error": "In our tests on over 100 crystals, our DFT code's and VASP's mean charges of an element differed by 0.01 e in the median, and by about 0.3 e at most, in perchlorates, where our DFT code's match a calculation with all the electrons."}, "notes": ["Sites are numbered by element in the order of the structure's list, and are given only where an element's atoms differ by 0.05 e or more.", "A Bader charge is not an oxidation state: in a salt it's usually smaller, and in an alloy it also counts how the atoms share the space.", "Our own script averages the atoms' charges, and gives any maximum of the density on a bond between two like atoms of a non-metal or metalloid to those atoms.", "The remaining notes are on the crystal's structure and ground state.", "A real form can lie above another if it is made at high pressure or temperature. DFT can also misrank two forms, as r²SCAN puts rutile above anatase, and hcp Co above bcc.", "In a wide-gap oxide of Ti, V, Nb, Ta, Mo or W, the gap in r²SCAN is typically 0 to 15% below the measured edge of absorption, by our tests."], "caution": "The crystal's structure or ground state is in some doubt; see the notes after the results.", "values": {"mean_charges_e": {"La": 2.18, "Mo": 2.73, "O": -1.18}, "charges_of_unlike_sites_e": {"O1": -1.37, "O2": -1.09}, "mean_basin_volumes_Å3": {"La": 19.9, "Mo": 11.0, "O": 16.4}}, "structure": {"cell": {"a": 4.288, "c": 16.214}, "sites": [["La", "4e", 0, 0, 0.3202], ["Mo", "2a", 0, 0, 0], ["O", "4d", 0, 0.5, 0.25], ["O", "8i", 0.231, 0.231, 0.0662]], "relaxed_in": "r²SCAN", "starting_structure": "a calculated one from the Materials Project"}, "ground_state": {"method": "r²SCAN", "program": "our DFT code", "energy_above_hull_meV_per_atom": 84, "magnetic_order": "none"}, "notes_on_the_results": {"notes": ["The remaining notes are on the crystal's structure and ground state.", "The crystal lies 84 meV per atom above another structure of this formula, one from the Materials Project in space group I4_1/acd."]}, "run_times": {"this_property": ["Our DFT code, r²SCAN single point with Bader charges (9 atoms, 243 k-points): 8 s on 4 vCPUs (AMD EPYC)."]}}